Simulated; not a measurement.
{"formula": "Cu2MgSiSe4", "space_group": "Pmn2_1", "property": "point defect", "of": {"defect": "Cu on Mg's site"}, "method": {"name": "HSE06 supercell at one k-point, with the atoms relaxed from where r²SCAN left them after a search in PBEsol, and corrected for its size, with r²SCAN's changes of energy in a larger supercell of 160 atoms", "program": "VASP 6.6.1, with our DFT code for the band gap and the permittivities, and pydefect 0.10.1 for the correction", "known_error": "This sort of defect wasn't checked systematically, but donors' levels deeper than 0.1 eV were 0.3 eV from measured ones on average, and anion vacancies' 0.5 eV; those tests had no larger supercell and no relaxation in the hybrid."}, "notes": ["Charges from +1 to −3 were calculated, in a supercell of 64 atoms whose images lie 12.3 Å apart. There, at one mean-value k-point, away from Γ, VASP relaxed 24 defect structures with PBEsol, and then, with r²SCAN, the best at each charge that the defect held. A relaxation stops, often at its first step in the second functional, once it is predicted to gain under 4 meV more in the first or 8 meV in the second, and that gain is counted. One that runs out of steps may have up to 50 meV left. The size correction (after Kumagai and Oba) uses a static permittivity of 8.8 to 9.3 by axis.", "Where Cu has a partly filled d or f shell, its levels are less sure, since its starting structures and spins come from semilocal functionals, and a hybrid too can misplace such a shell.", "Only the nearest neighbours are listed, so longer bonds may be left out.", "The remaining notes are on the crystal's structure and ground state.", "r²SCAN puts Cu's and Ag's filled d levels too high, so such a compound's gap is typically 0.6 to 1.1 eV too narrow, and can close."], "caution": "Some of these results are doubtful; see the notes after them.", "structure": {"cell": {"a": 7.955, "b": 6.782, "c": 6.514}, "sites": [["Cu", "4b", 0.2474, 0.177, 0], ["Mg", "2a", 0, 0.3461, 0.4889], ["Si", "2a", 0, 0.6764, 0.9913], ["Se", "2a", 0, 0.3533, 0.8868], ["Se", "2a", 0, 0.6967, 0.344], ["Se", "4b", 0.2315, 0.8409, 0.8678]], "relaxed_in": "r²SCAN", "starting_structure": "a measured one from the Crystallography Open Database"}, "values": {"host_band_gap_eV": 2.18, "stable_charges": [0, -1], "transition_levels": [{"charges": "0/-1", "above_valence_band_eV": null, "below_conduction_band_eV": null}]}, "ground_state": {"method": "r²SCAN", "program": "our DFT code", "energy_above_hull_meV_per_atom": 14, "magnetic_order": "none"}, "notes_on_the_results": {"notes": ["VASP then relaxed the perfect cell and three of the defect's structures in HSE06, on the same lattice. The perfect cell's atoms moved by up to 0.02 Å, which gained 0.08 eV, and the defect's structures were given the same moves beforehand. The valence-band top is the perfect cell's highest level, moved by r²SCAN's step from its k-point to the true top. The gap of 2.18 eV is HSE06's by our DFT code on r²SCAN's structure, plus the 0.08 eV by which relaxing widened it at the cell's k-point.", "A carrier is widely spread in the hybrid. In so small a cell its exchange with itself and the size correction then make its level too deep, so that isn't settled. In our tests such acceptors came out 0.15 to 0.35 eV deeper than measured.", "With r²SCAN, VASP also relaxed the states that are stable or nearly so in a larger supercell, of 160 atoms whose images lie 15.9 Å apart, and corrected them likewise. That changed their energies by 0.00 eV at 0 and −0.02 eV at −1. HSE06 wasn't run in that cell, and its energies at those charges are given the same changes.", "As the Fermi level rises through the gap, the defect's charge goes from 0 to −1. (0/−1) isn't settled, and came out 0.26 eV above the valence-band top and 1.92 eV below the conduction-band bottom. No positive state was found to be stable in the gap.", "Counting from the valence-band top, the study from r²SCAN's energies, in HSE06's gap of 2.10 eV on r²SCAN's structure, has (0/−1) at 0.12 eV.", "At a charge of −1, it has 4 Se at 2.43 to 2.50 Å, where Mg had 4 Se at 2.55 to 2.60 Å. At a charge of 0, with one unpaired electron, it has 4 Se at 2.42 to 2.49 Å, where Mg had 4 Se at 2.55 to 2.60 Å.", "The defect's own relaxation in HSE06 gained 0.01 eV at 0, 0.01 eV at −1 and 0.02 eV at −3. At a charge of 0 a carrier has a wide orbital, which in so small a cell gains up to 0.09 eV too much by exchange with itself, so it may be bound that much less.", "The following capture's numbers are only for information, and aren't settled, since its level isn't. At a charge of 0 the defect can capture an electron from the conduction-band bottom, which frees 1.92 eV. The atoms then move, by 0.7 amu^½ Å in mass-weighted distance, and give 0.06 eV to phonons, so the emission peaks at 1.86 eV. Of that relaxation, 0.04 eV is the correction for the cell's size, mostly for the ions' polarisation beyond it. The motion and its forces are only those within the cell. They relax too little within the cell for the phonons' energy to be told from noise, but by a classical estimate the band is 0.13 eV wide at half its height at 300 K. As it came, that energy is 35 meV, for a Huang–Rhys factor of 1.7, which is only for information. The two states' parabolas cross 14.5 eV up, which is the classical barrier to capture without light. Any error in HSE06's gap passes into these energies."]}, "run_times": {"this_property": ["Our DFT code, r²SCAN single point (16 atoms, 36 k-points): 23 s on 4 vCPUs (AMD EPYC).", "Our DFT code, HSE06 single point with band energies (16 atoms, 54 k-points, bands at 5 k-points): 5.0 min on 16 vCPUs (AMD EPYC).", "Our DFT code, r²SCAN single point with band energies (16 atoms, 54 k-points, bands at 4 k-points): 20 s on 4 vCPUs (AMD EPYC).", "Our DFT code, r²SCAN DFPT Γ-point phonons, permittivity and Born charges with their ground state (16 atoms, 72 k-points, further k-points of its own for the field's response): 10 min on 4 vCPUs (Intel Xeon 6975P-C).", "pydefect, finite-size charge corrections, 29 runs: 2 to 4 s each on 4 vCPUs, summing to 78 s.", "Its runs, timed or not, include those on the perfect crystal, and the semilocal search for the defect's structures."]}}